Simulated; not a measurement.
{"material": "WSi₂ on CdZnTe₂(001)", "family": "semiconductors under one contact", "design": {"semiconductor": "CdZnTe2", "face": "(001)", "contact": "WSi2"}, "name": "WSi₂ on CdZnTe₂(001)", "semiconductor": "CdZnTe2", "semiconductor_face": "(001)", "contact": "WSi2", "contact_structure": "MoSi₂ type", "contact_space_group": "I4/mmm", "spin": "none, so any magnetic order is left out", "terminating_element": null, "segregated_element": null, "method": "Periodic cells of alternating semiconductor and contact, each with two interfaces and its own orientation of the contact, which takes the strain. The learned potential PET-MAD chose each cell's endings and arrangement. Our DFT code then relaxed all but the semiconductor's middle in r²SCAN (PAW, 480 eV). A barrier joins r²SCAN's Fermi level to the bulk's HSE06 band edges through the electrostatic potential in that middle, with spin–orbit coupling in the valence edge. It and the interface energy are means of the cell's two interfaces. The interface energy is against the bulk semiconductor and the strained contact, whose strain energy is the learned potential's, at the chemical potentials given, which are in the middle of any range that is left free, and against the pure element for any added atoms. That with no reservoir has each cell at the potentials that favour it least, of those that the two crystals allow with the difference between the two mixed elements held as given. A relaxation has settled once its forces are under 0.12 eV/Å and the next step promises under 0.03 eV, or once they are under 0.35 eV/Å and two steps have gained under 0.03 eV.", "check_against_measurements": {"summary": "The calculated electron barriers were compared with 84 published values, for cleanly laid metals and a few silicides on 16 semiconductors, and their difference between two semiconductors under one contact was 0.42 eV off (root mean square), or 0.38 eV without two partly finished cases. Diamond, SiC, GaN and ZnO were then set aside, as their barriers had been 0.6 to 1.2 eV off in separate checks of changing the contact, and on the other eleven it was 0.30 eV off, against 0.58 eV for predicting none, with barriers that were 0.16 eV too low on average, and nearly 0.4 eV on ZnS, ZnTe and CdTe. The difference between two contacts on one III–V crystal was worse than predicting none, and so was that between two nitrides or other such compounds on Si or Ge. On Ge, counting a later comparison, six of the seven contacts that were calculated under 0.35 eV measure 0.49 to 0.60. The ordered alloys, InAs, GaSb, AlSb, AlP, BP, BAs, BeTe, CdSe, the polar faces of CdS, compound contacts on any of these but Si and Ge, hole barriers, interface energies and the effect of changing the face are unchecked.", "properties": {"electron barrier": {"bar": "missed, with an error in a change of 0.42 eV, against a bar of 0.40 and 1.50 for predicting no change, once two partly finished cases are counted", "least_change_taken_as_resolved": "0.45 eV"}}, "failed": {"a barrier's change between two contacts on one III–V crystal": "an error in a change of 0.22 eV, against a bar of 0.40 and 0.17 for predicting no change", "a barrier's change between two nitrides or other such compounds on Si or Ge": "an error in a change of 0.36 eV, against a bar of 0.40 and 0.26 for predicting no change"}}, "notes": ["every interface is clean and at 0 K; the search lets the outer 3 to 4 Å of each crystal mix, which for a reactive metal can take up most or all of the contact, as that may be only 11 Å thick", "the search is short and can miss the lowest arrangement, and the barriers have no image lowering or band bending", "the k-mesh is shifted to leave out the zone's centre, so states at a band's very edge aren't sampled; a negative barrier means that the Fermi level lies in the band, and its size is rough", "VASP supplied the band edges' small steps from the k-mesh to the true extrema, and the spin–orbit shift", "the two mixed elements' chemical potentials differ as the energies of formation of CdTe and ZnTe do, or as nearly as the contact allows", "CdZnTe₂ is an ordered crystal, which stands for the alloy with equal parts", "a parent compound's calculated gap is 0.2 to 0.4 eV too narrow, so this crystal's is probably narrower than the real alloy's"], "caution": "Some of these results are doubtful; see the notes after them.", "electron_barrier_eV": 0.61, "hole_barrier_eV": 0.87, "hse06_band_gap_eV": 1.48, "interface_energy_J_per_m2": 2.15, "interface_energy_with_no_reservoir_J_per_m2": 2.3, "values_are": "means over the cells", "cells_without_a_result": 0, "barrier_standard_error_eV": 0.1, "barrier_standard_error_is": "from the 0.14 eV by which such a contact's cells usually scatter", "chemical_potentials_against_the_elements_eV": {"Cd": -0.56, "Zn": -0.56, "Te": -0.56, "W": -0.47, "Si": -0.23}, "cells": [{"contact_face": "(001)", "contact_strains_percent": [-1.6, -1.6], "area_angstrom2": 39.9, "formula": "Cd9Si30Te18W16Zn8", "electron_barrier_eV": 0.53, "hole_barrier_eV": 0.95, "interface_energy_J_per_m2": 2.19, "rough_electron_barriers_at_the_semiconductors_upper_and_lower_faces_from_the_field_in_its_middle_eV": [0.66, 0.4], "k_mesh": [4, 4, 1], "largest_force_eV_per_angstrom": 0.074, "relaxation_settled": true, "thickest_mixed_layer_angstrom": 0.0, "contact_atoms": 46, "contact_atoms_over_3.6_angstrom_from_the_semiconductors": 34, "structure_from_the_learned_potential": {"lattice_angstrom": [[4.468, 4.468, 0.0], [-4.468, 4.468, 0.0], [2.225, 2.157, 43.158]], "species": ["Si", "Si", "Si", "Si", "W", "W", "W", "W", "Si", "Si", "Te", "Te", "Cd", "Cd", "Te", "Te", "Zn", "Zn", "Te", "Te", "Cd", "Cd", "Te", "Te", "Zn", "Zn", "Te", "Te", "Cd", "Cd", "Te", "Te", "Zn", "Zn", "Te", "Te", "Cd", "Cd", "Te", "Te", "Zn", "Te", "Te", "Cd", "Zn", "Si", "Si", "Si", "Si", "W", "W", "W", "W", "Si", "Si", "Si", "Si", "Si", "Si", "Si", "Si", "W", "W", "W", "W", "Si", "Si", "Si", "Si", "Si", "Si", "Si", "Si", "W", "W", "W", "W", "Si", "Si", "Si", "Si"], "cartesian_positions_angstrom": [[-2.225, 2.235, -16.226], [-2.225, 6.703, -16.226], [-4.458, 4.469, -16.213], [0.01, 4.469, -16.213], [2.242, 4.47, -14.969], [-2.226, 4.47, -14.969], [0.007, 6.705, -14.962], [0.007, 2.237, -14.962], [-2.225, 6.703, -13.624], [-2.225, 2.235, -13.624], [-4.453, 4.469, -13.178], [0.015, 4.469, -13.179], [2.232, 6.698, -11.053], [-2.236, 6.698, -11.053], [-0.002, 2.235, -9.312], [-0.002, 6.703, -9.312], [0.002, 0.002, -7.816], [0.002, 4.469, -7.816], [2.234, 4.468, -6.376], [-2.234, 4.468, -6.376], [2.234, 2.234, -4.653], [2.234, 6.702, -4.653], [0.0, 6.702, -2.929], [0.0, 2.234, -2.929], [0.0, 0.0, -1.464], [0.0, 4.468, -1.464], [2.234, 4.468, 0.0], [-2.234, 4.468, 0.0], [2.234, 2.234, 1.724], [2.234, 6.702, 1.724], [0.0, 6.702, 3.447], [0.0, 2.234, 3.447], [0.0, 0.0, 4.912], [0.0, 4.468, 4.912], [2.234, 4.468, 6.376], [-2.234, 4.468, 6.376], [2.367, 2.22, 8.098], [2.166, 6.694, 8.101], [0.027, 2.233, 9.7], [0.014, 6.933, 9.926], [0.072, 4.536, 10.867], [-2.187, 4.342, 12.548], [2.222, 4.341, 12.561], [-0.016, 1.704, 12.512], [-0.726, 6.631, 12.774], [0.022, 6.616, 15.07], [0.008, 2.186, 15.076], [-2.192, 4.387, 15.144], [2.194, 4.397, 15.154], [0.001, 8.86, 16.47], [2.233, 6.628, 16.486], [-2.23, 6.627, 16.49], [0.0, 4.396, 16.498], [0.002, 2.155, 17.721], [0.002, 6.63, 17.726], [-2.238, 4.391, 17.744], [2.24, 4.393, 17.746], [2.235, 6.627, 19.052], [0.0, 8.862, 19.047], [0.0, 4.393, 19.056], [-2.234, 6.627, 19.052], [-0.001, 6.63, 20.381], [2.234, 4.395, 20.38], [-2.236, 4.395, 20.38], [-0.001, 2.16, 20.381], [2.234, 6.628, 21.671], [0.0, 8.862, 21.67], [0.0, 4.394, 21.671], [-2.233, 6.628, 21.671], [0.0, 6.627, 23.008], [2.234, 4.393, 23.009], [-2.234, 4.393, 23.009], [0.0, 2.16, 23.008], [-2.236, 6.628, 24.304], [-0.002, 4.395, 24.313], [-0.002, 8.862, 24.313], [2.232, 6.628, 24.304], [0.0, 6.627, 25.622], [2.234, 4.394, 25.623], [-2.234, 4.394, 25.623], [0.0, 2.16, 25.622]]}, "structure_relaxed_in_r2scan": {"lattice_angstrom": [[4.468, 4.468, 0.0], [-4.468, 4.468, 0.0], [2.227, 2.16, 43.158]], "species": ["Si", "Si", "Si", "Si", "W", "W", "W", "W", "Si", "Si", "Te", "Te", "Cd", "Cd", "Te", "Te", "Zn", "Zn", "Te", "Te", "Cd", "Cd", "Te", "Te", "Zn", "Zn", "Te", "Te", "Cd", "Cd", "Te", "Te", "Zn", "Zn", "Te", "Te", "Cd", "Cd", "Te", "Te", "Zn", "Te", "Te", "Cd", "Zn", "Si", "Si", "Si", "Si", "W", "W", "W", "W", "Si", "Si", "Si", "Si", "Si", "Si", "Si", "Si", "W", "W", "W", "W", "Si", "Si", "Si", "Si", "Si", "Si", "Si", "Si", "W", "W", "W", "W", "Si", "Si", "Si", "Si"], "cartesian_positions_angstrom": [[-2.229, 2.234, -16.236], [-2.229, 6.701, -16.236], [-4.462, 4.468, -16.202], [0.006, 4.468, -16.202], [2.239, 4.468, -14.966], [-2.229, 4.468, -14.966], [0.005, 6.702, -14.942], [0.004, 2.234, -14.942], [-2.229, 6.701, -13.658], [-2.229, 2.234, -13.658], [-4.458, 4.466, -13.14], [0.009, 4.466, -13.14], [2.233, 6.7, -11.088], [-2.234, 6.699, -11.088], [-0.001, 2.233, -9.307], [-0.001, 6.701, -9.307], [0.0, -0.001, -7.831], [-0.0, 4.467, -7.831], [2.234, 4.468, -6.376], [-2.234, 4.468, -6.376], [2.234, 2.234, -4.653], [2.234, 6.702, -4.653], [0.0, 6.702, -2.929], [0.0, 2.234, -2.929], [0.0, 0.0, -1.464], [0.0, 4.468, -1.464], [2.234, 4.468, 0.0], [-2.234, 4.468, 0.0], [2.234, 2.234, 1.724], [2.234, 6.702, 1.724], [0.0, 6.702, 3.447], [0.0, 2.234, 3.447], [0.0, 0.0, 4.912], [0.0, 4.468, 4.912], [2.234, 4.468, 6.376], [-2.234, 4.468, 6.376], [2.355, 2.224, 8.117], [2.192, 6.696, 8.112], [0.032, 2.206, 9.72], [0.031, 6.919, 9.913], [0.055, 4.523, 10.856], [-2.202, 4.347, 12.532], [2.222, 4.345, 12.553], [-0.023, 1.786, 12.576], [-0.671, 6.642, 12.754], [0.026, 6.616, 15.068], [0.002, 2.192, 15.103], [-2.205, 4.381, 15.141], [2.188, 4.398, 15.152], [-0.005, 8.859, 16.454], [2.228, 6.626, 16.469], [-2.232, 6.626, 16.47], [-0.005, 4.397, 16.479], [0.0, 2.158, 17.719], [-0.002, 6.632, 17.718], [-2.243, 4.392, 17.734], [2.234, 4.392, 17.736], [2.23, 6.627, 19.059], [-0.002, 8.86, 19.056], [-0.003, 4.394, 19.061], [-2.235, 6.627, 19.058], [-0.002, 6.628, 20.366], [2.232, 4.394, 20.368], [-2.236, 4.394, 20.368], [-0.003, 2.158, 20.366], [2.232, 6.628, 21.666], [-0.002, 8.861, 21.663], [-0.002, 4.394, 21.662], [-2.236, 6.627, 21.665], [-0.002, 6.628, 23.014], [2.232, 4.393, 23.014], [-2.236, 4.394, 23.014], [-0.001, 2.16, 23.014], [-2.236, 6.628, 24.297], [-0.002, 4.394, 24.311], [-0.002, 8.862, 24.31], [2.232, 6.628, 24.297], [-0.001, 6.628, 25.614], [2.232, 4.394, 25.614], [-2.236, 4.394, 25.614], [-0.002, 2.16, 25.614]]}}, {"contact_face": "(112)", "contact_strains_percent": [-1.1, -1.6], "area_angstrom2": 39.9, "formula": "Cd10Si26Te18W12Zn8", "electron_barrier_eV": 0.68, "hole_barrier_eV": 0.79, "interface_energy_J_per_m2": 2.1, "k_mesh": [4, 4, 1], "largest_force_eV_per_angstrom": 0.27, "relaxation_settled": true, "thickest_mixed_layer_angstrom": 0.0, "contact_atoms": 38, "contact_atoms_over_3.6_angstrom_from_the_semiconductors": 26, "structure_from_the_learned_potential": {"lattice_angstrom": [[4.468, 4.468, 0.0], [-4.468, 4.468, 0.0], [2.809, -0.194, 41.999]], "species": ["W", "W", "Si", "Si", "Si", "Si", "W", "W", "Si", "Si", "Te", "Te", "Cd", "Cd", "Te", "Te", "Zn", "Zn", "Te", "Te", "Cd", "Cd", "Te", "Te", "Zn", "Zn", "Te", "Te", "Cd", "Cd", "Te", "Te", "Zn", "Zn", "Te", "Te", "Cd", "Cd", "Te", "Te", "Zn", "Zn", "Te", "Te", "Cd", "Cd", "Si", "Si", "Si", "Si", "W", "W", "Si", "Si", "Si", "Si", "W", "W", "Si", "Si", "Si", "Si", "W", "W", "Si", "Si", "Si", "Si", "W", "W", "Si", "Si", "Si", "Si"], "cartesian_positions_angstrom": [[-0.631, 6.706, -16.802], [-0.631, 2.238, -16.802], [-1.766, 4.472, -16.112], [2.702, 4.472, -16.112], [1.626, 2.238, -15.457], [1.626, 6.706, -15.457], [0.478, 4.474, -14.83], [-3.99, 4.474, -14.83], [-0.418, 6.709, -14.201], [-0.418, 2.242, -14.202], [2.434, 4.484, -12.803], [-2.034, 4.484, -12.803], [2.207, 2.252, -11.021], [2.207, 6.72, -11.022], [-0.014, 2.234, -9.31], [-0.014, 6.702, -9.31], [0.002, -0.001, -7.822], [0.002, 4.467, -7.822], [2.234, 4.468, -6.376], [-2.234, 4.468, -6.376], [2.234, 2.234, -4.653], [2.234, 6.702, -4.653], [0.0, 6.702, -2.929], [0.0, 2.234, -2.929], [0.0, 0.0, -1.464], [0.0, 4.468, -1.464], [2.234, 4.468, 0.0], [-2.234, 4.468, 0.0], [2.234, 2.234, 1.724], [2.234, 6.702, 1.724], [0.0, 6.702, 3.447], [0.0, 2.234, 3.447], [0.0, 0.0, 4.912], [0.0, 4.468, 4.912], [2.234, 4.468, 6.376], [-2.234, 4.468, 6.376], [2.239, 2.234, 8.092], [2.239, 6.702, 8.092], [0.003, 2.22, 9.822], [0.003, 6.688, 9.822], [0.01, 4.45, 11.278], [0.009, 8.918, 11.279], [-2.228, 4.495, 12.745], [2.239, 4.495, 12.746], [2.13, 6.761, 14.455], [2.13, 2.293, 14.455], [0.029, 6.138, 16.076], [0.029, 1.67, 16.077], [3.258, 4.229, 16.723], [-1.21, 4.229, 16.723], [-2.258, 6.519, 17.398], [2.21, 6.519, 17.398], [1.057, 4.283, 17.904], [-3.411, 4.283, 17.904], [-0.019, 2.046, 18.68], [-0.019, 6.514, 18.68], [3.313, 4.279, 19.333], [-1.155, 4.279, 19.334], [-2.27, 6.513, 19.977], [2.198, 6.513, 19.977], [1.063, 4.278, 20.616], [-3.405, 4.278, 20.616], [-0.05, 6.512, 21.295], [-0.049, 2.044, 21.295], [-1.16, 4.278, 21.946], [3.308, 4.278, 21.946], [-2.292, 6.511, 22.605], [2.176, 6.511, 22.605], [1.062, 4.278, 23.26], [-3.406, 4.278, 23.26], [-0.054, 2.043, 23.912], [-0.054, 6.511, 23.912], [-1.18, 4.277, 24.591], [3.288, 4.277, 24.591]]}, "structure_relaxed_in_r2scan": {"lattice_angstrom": [[4.468, 4.468, 0.0], [-4.468, 4.468, 0.0], [2.736, -0.13, 42.103]], "species": ["W", "W", "Si", "Si", "Si", "Si", "W", "W", "Si", "Si", "Te", "Te", "Cd", "Cd", "Te", "Te", "Zn", "Zn", "Te", "Te", "Cd", "Cd", "Te", "Te", "Zn", "Zn", "Te", "Te", "Cd", "Cd", "Te", "Te", "Zn", "Zn", "Te", "Te", "Cd", "Cd", "Te", "Te", "Zn", "Zn", "Te", "Te", "Cd", "Cd", "Si", "Si", "Si", "Si", "W", "W", "Si", "Si", "Si", "Si", "W", "W", "Si", "Si", "Si", "Si", "W", "W", "Si", "Si", "Si", "Si", "W", "W", "Si", "Si", "Si", "Si"], "cartesian_positions_angstrom": [[-0.534, 6.712, -16.868], [-0.534, 2.245, -16.868], [-1.647, 4.478, -16.114], [2.821, 4.478, -16.114], [1.711, 2.244, -15.648], [1.711, 6.712, -15.648], [0.579, 4.478, -14.946], [-3.888, 4.478, -14.946], [-0.039, 6.712, -14.109], [-0.039, 2.244, -14.109], [2.282, 4.471, -12.719], [-2.186, 4.471, -12.719], [2.147, 2.237, -11.016], [2.147, 6.705, -11.016], [-0.069, 2.236, -9.281], [-0.069, 6.704, -9.281], [-0.003, 0.002, -7.836], [-0.003, 4.469, -7.836], [2.234, 4.468, -6.376], [-2.234, 4.468, -6.376], [2.234, 2.234, -4.653], [2.234, 6.702, -4.653], [0.0, 6.702, -2.929], [0.0, 2.234, -2.929], [0.0, 0.0, -1.464], [0.0, 4.468, -1.464], [2.234, 4.468, 0.0], [-2.234, 4.468, 0.0], [2.234, 2.234, 1.724], [2.234, 6.702, 1.724], [0.0, 6.702, 3.447], [0.0, 2.234, 3.447], [0.0, 0.0, 4.912], [0.0, 4.468, 4.912], [2.234, 4.468, 6.376], [-2.234, 4.468, 6.376], [2.219, 2.232, 8.096], [2.219, 6.7, 8.096], [-0.015, 2.162, 9.818], [-0.015, 6.63, 9.818], [-0.007, 4.387, 11.273], [-0.007, 8.855, 11.273], [-2.246, 4.371, 12.732], [2.222, 4.371, 12.732], [2.094, 6.611, 14.453], [2.094, 2.143, 14.453], [0.012, 6.238, 16.141], [0.012, 1.771, 16.142], [3.302, 4.298, 16.772], [-1.166, 4.298, 16.772], [-2.23, 6.588, 17.412], [2.238, 6.588, 17.412], [1.071, 4.347, 17.887], [-3.397, 4.347, 17.887], [-0.012, 2.119, 18.693], [-0.012, 6.587, 18.693], [3.332, 4.351, 19.35], [-1.136, 4.351, 19.35], [-2.256, 6.588, 19.996], [2.212, 6.588, 19.996], [1.075, 4.351, 20.633], [-3.393, 4.351, 20.633], [-0.032, 6.583, 21.311], [-0.032, 2.116, 21.311], [-1.14, 4.35, 21.972], [3.328, 4.35, 21.972], [-2.274, 6.583, 22.627], [2.194, 6.583, 22.627], [1.086, 4.349, 23.269], [-3.382, 4.349, 23.269], [-0.033, 2.114, 23.915], [-0.033, 6.582, 23.915], [-1.15, 4.348, 24.6], [3.318, 4.348, 24.6]]}}], "notes_on_the_results": {"notes": ["the search could add or remove atoms at the chemical potentials given, as if from a reservoir, and the interface energy includes what that gained; had the two crystals been their only source, with pure elements left over or the alloy's proportions shifted, the same cells would give 2.30 J/m², or less if those elements reacted in turn", "along (001) this ordered alloy is a stack of pure planes, and the search tried only three of each face's four endings, so which parent compound's layer meets the contact, and a surplus of up to a plane, may come from that limit or from only a slight preference"]}, "run_times": ["structure search with the learned potential PET-MAD, 2 runs (74 to 81 atoms): 542 to 605 s each on 16 vCPUs (AMD EPYC).", "r²SCAN relaxation in our DFT code, 2 runs (74 to 81 atoms): 82 to 235 s each on 16 vCPUs (AMD EPYC).", "r²SCAN single point in our DFT code (81 atoms): 320 s on 16 vCPUs (AMD EPYC).", "r²SCAN single point in our DFT code (74 atoms): 108 s on 16 vCPUs (Intel Xeon)."]}